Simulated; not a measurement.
{"formula": "Sc3Ag2Al4", "space_group": "C2/m", "property": "orbital make-up of the electronic states", "method": {"name": "r²SCAN, with Löwdin's projections of the states", "program": "our DFT code", "known_error": "In our tests on 61 crystals, our DFT code and VASP agreed within 0.05 eV on a centre and 1 point on a share nine times in ten, but another choice of orbitals often changes a share by 10 to 60% of itself, and typically moves a centre by 0.1 eV, or by 0.3 for an early metal's d and 0.7 for a metal's p."}, "notes": ["Our DFT code projects the states on free atoms' orbitals, made orthogonal by Löwdin's method, and our own script averages over energy, so counts and shares are approximate.", "A shell's centre is the mean energy of the middle 80% of its filled states, over all its element's atoms, and its marks are the means around their 10% and 90% points. Its count includes its share of the bonds, so a formally empty shell has one too.", "Energies are from the Fermi level, and states are counted down to −12 eV, or −17 for Sc 3d and Al 3p. A shell may have gaps between its marks, so its centre is a mean and needn't be a level. Weight in a distant band can pull a mark far out, and the centre too.", "Densities of states are of both spins, and are converged to about 5%, except beside narrow peaks and in dips. Those at the Fermi level are averaged over about 0.1 eV, so beside a steep edge they take in its tail.", "The rest of the states lies in shells that aren't named, such as most elements' outer s, or in no orbital, as between the atoms. Most metals' empty p shells aren't projected on, so their neighbours' counts and shares take in part of that weight.", "The d shell of Sc is wide enough to take in part of the neighbours' states, so its weight in the filled states and at the Fermi level can be too high."], "values": {"filled_shells": {"Sc 3d": {"electrons_per_atom": 1.9, "centre_eV": -1.72, "lower_mark_eV": -5.3, "upper_mark_eV": -0.2}, "Ag 4d": {"electrons_per_atom": 9.7, "centre_eV": -5.57, "lower_mark_eV": -6.2, "upper_mark_eV": -4.6}, "Al 3p": {"electrons_per_atom": 2.6, "centre_eV": -2.78, "lower_mark_eV": -6.3, "upper_mark_eV": -0.7}}, "states_at_the_fermi_level_per_eV_per_atom": 0.61, "mean_states_per_eV_per_atom_in_ranges_from_the_fermi_level": {"−1.5 to 0 eV": 0.55, "−0.3 to 0 eV": 0.5, "0 to 0.3 eV": 0.65, "0 to 1.5 eV": 0.53}, "shares_at_the_fermi_level_percent": {"Sc 3d": 62, "Al 3p": 22, "Ag 4d": 3, "the rest": 13}, "states_at_the_fermi_level_per_eV_per_atom_of_its_element": {"Sc 3d": 1.13, "Ag 4d": 0.091, "Al 3p": 0.3}}, "structure": {"cell": {"a": 10.107, "b": 4.502, "c": 8.384, "beta": 118.16}, "sites": [["Sc", "2a", 0, 0, 0], ["Sc", "4i", 0.3353, 0, 0.3333], ["Ag", "4i", 0.3865, 0, 0.7199], ["Al", "4i", 0.0458, 0, 0.3786], ["Al", "4i", 0.2655, 0, 0.9313]], "relaxed_in": "r²SCAN", "starting_structure": "a calculated one from the Alexandria database"}, "ground_state": {"method": "r²SCAN", "program": "our DFT code", "energy_above_hull_meV_per_atom": 25, "magnetic_order": "none"}, "notes_on_the_results": {"notes": ["Within 1.5 eV of the Fermi level the density of states, per eV and atom and averaged over about 0.1 eV, is highest (0.96) at the upper end of that range. Within 1.5 eV of the Fermi level it is lowest (0.39) at +1.00 eV."]}, "run_times": {"this_property": ["Our DFT code, r²SCAN single point with density of states (9 atoms, 9×9×9 k-mesh, 17×17×17 k-mesh for the density of states): 55 s on 16 vCPUs (AMD EPYC)."]}}